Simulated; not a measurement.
{"material": "amorphous Al₀.₉Y₀.₁O₀.₉₁N₀.₃₉ on GaN", "family": "amorphous insulators on GaN and silicon carbide", "design": {"channel": "GaN", "host": "Al", "guest": "Y", "share": 0.1, "nitrogen": 0.3}, "what": "band alignment of amorphous Al₀.₉Y₀.₁O₀.₉₁N₀.₃₉ on GaN(0001)", "method": "The line-up is the mean of 10 stacks in r²SCAN, and the insulator's edges are the median of 6 vibrating cells in dielectric-dependent PBE0. All were quenched with the learned potential PET-MAD. The channel's edges are HSE06's, with spin–orbit coupling. The code is our DFT code, but for the channel's lattice and spin–orbit shift and the permittivity, which are VASP's. The interfaces are abrupt, with no interlayer. A stack has a gap if r²SCAN gives it over 0.3 eV at its one k-point. The others are averaged in, and the barriers are unsound if they are the majority. VASP is version 6.6.1, in our patched build r9 for the channel, and our patched build r10 for the permittivity. Stacks and cells of the glass are tested by their structures, with limits of our own, and those that fail are left out of the means. A stack fails if no chain of bonds leads through its insulator, if it holds a molecule of N₂, or if it partly crystallised. A cell of the glass fails for either of the last two reasons, and also counts as partly crystallised if neighbouring cations' bond-order vectors q₆ overlap by over 0.5 on average. One with a bond between two anions is also run in r²SCAN on 2×2×2 k-points, and fails unless it has a gap of at least 0.5 eV there. Any that fail several tests are counted under only one. The method's own check against measurements was made without these tests. PET-MAD gives forces in two ways, as the gradient of its energy and by a quicker direct prediction, which needn't agree with it. The glass alone was quenched with the gradient. The stacks, and the glasses in the method's own check against measurements, were quenched with the direct forces. On average, the middles of the stacks' films are 93% as dense as the glass. The optical permittivity is from r²SCAN in VASP.", "check_against_measurements": {"summary": "Barriers for holes were compared with 18 photoemission values from three groups, mostly of simple oxides on GaN. A change of insulator within one group's values was 0.63 eV off, against 1.03 eV for predicting no change, but among the metal oxides alone it was hardly better than predicting no change. Barriers for electrons failed the same check (1.6 eV off, no better than no change), and oxynitrides, the interface's own dipole and the other properties are unchecked.", "properties": {"barrier for holes": {"bar": "missed, with an error in a change of 0.63 eV, where 0.5 was allowed and predicting no change gives 1.03", "least_change_taken_as_resolved": "0.65 eV"}}, "failed": {"barrier for electrons": "an error in a change of 1.63 eV, against a bar of 0.50 and 1.60 for predicting no change"}}, "known_limit": "Against 12 measured cases on GaN and SiC, ten of this method's conduction edges were within about 0.8 eV, as often high as low. MgO's was about 3 eV too low, and that of an oxide of Al and Ti 1.5 eV too high. So a change in the barrier for electrons between insulators was no better than predicting none.", "caveats": ["By our own rule, a cell is partly crystallised if its cations' strongest Bragg peak is over half a perfect crystal's. Glassy ones have 0.15 to 0.4 of it, and some lie between.", "The hybrid's gaps of these glasses can miss those of real films by about 2 eV either way. Silica's is 9.9 eV against a measured 8.9 (Afanas'ev and Stesmans, 2000), and MgO's barriers on GaN are 2.3 eV for holes and 0.1 for electrons, against a measured 1.2 and 2.8 (Supardan and colleagues, 2019)."], "against_photoemission": "This very pair wasn't compared. In the check's Al₂O₃ on GaN, the insulator's conduction edge over the channel's valence edge is 0.13 eV above the median of 3 series of measurements (whose values span 0.8 eV), and the barrier for holes is within 0.1 eV of the median of 2 series of measurements (whose values span 0.8 eV). Nitrogen moves the valence edge, and this design may miss by another amount.", "percent_of_stacks_with_a_gap": 100.0, "channel_gap_ev": 3.154, "values": {"electron_barrier_ev": 1.703, "hole_barrier_ev": 0.323, "insulator_gap_ev": 5.18, "density_g_cm3": 3.311, "optical_permittivity": 3.376}, "standard_errors_of_sampling": {"electron_barrier_ev": 0.123, "hole_barrier_ev": 0.135, "insulator_gap_ev": 0.113, "density_g_cm3": 0.044, "optical_permittivity": 0.03}, "tests_of_the_structures": {"stacks": {"calculated": 10, "passed": 10}, "cells_of_the_glass": {"calculated": 6, "passed": 6}}, "definitions": "The barrier for holes is the channel's valence edge less the insulator's, and that for electrons is the insulator's conduction edge less the channel's. By our own rule, the glass's valence edge passes over one filled level for every 20 anions, which in oxides usually puts it 0.2 to 0.7 eV under the highest, and with nitrogen can put it further. Its conduction edge passes over up to as many empty levels that are spread over fewer than ten atoms.", "run_times": ["r²SCAN and HSE06 on the channel's crystal in our DFT code (4 atoms): 11 s on 16 vCPUs (Intel Xeon).", "melt and quench of the insulator on the channel with PET-MAD, 10 runs (314 atoms): 881 to 1,999 s each on 16 vCPUs (AMD EPYC, Intel Xeon).", "r²SCAN relaxation of the stack in our DFT code, 10 runs (404 atoms): 421 to 1,087 s each on 16 vCPUs (Intel Xeon).", "melt, quench and vibrations of the glass with PET-MAD, on its energy's gradient, 6 runs (129 atoms): 4,105 to 6,930 s each on 4 vCPUs (AMD EPYC).", "r²SCAN relaxation of the glass in our DFT code, 6 runs (129 atoms): 96 to 263 s each on 16 vCPUs (AMD EPYC, Intel Xeon).", "levels of the glass in our DFT code, once with HSE06 and twice with dielectric-dependent PBE0, 6 runs (129 atoms): 146 to 419 s each on 16 vCPUs (AMD EPYC, Intel Xeon)."]}